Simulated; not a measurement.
{"formula": "Y2Ni4CuP3", "space_group": "P-4m2", "property": "Bader charges", "method": {"name": "r²SCAN, with Bader's analysis of the density", "program": "our DFT code", "known_error": "In our tests on over 100 crystals, our DFT code's and VASP's mean charges of an element differed by 0.01 e in the median, and by about 0.3 e at most, in perchlorates, where our DFT code's match a calculation with all the electrons."}, "notes": ["Sites are numbered by element in the order of the structure's list, and are given only where an element's atoms differ by 0.05 e or more.", "A Bader charge is not an oxidation state: in a salt it's usually smaller, and in an alloy it also counts how the atoms share the space.", "Our own script averages the atoms' charges, and gives any maximum of the density on a bond between two like atoms of a non-metal or metalloid to those atoms.", "Electrons between the atoms, as in an electride, count as an atom's unless the density has a maximum there."], "values": {"mean_charges_e": {"Y": 1.76, "Ni": -0.19, "Cu": -0.13, "P": -0.88}, "charges_of_unlike_sites_e": {"Ni1": -0.07, "Ni2": -0.06, "Ni3": -0.31, "P1": -0.8, "P2": -0.92}, "mean_basin_volumes_Å3": {"Y": 13.9, "Ni": 12.3, "Cu": 12.6, "P": 17.1}}, "structure": {"cell": {"a": 3.907, "c": 9.235}, "sites": [["Y", "2g", 0, 0.5, 0.2478], ["Ni", "1a", 0, 0, 0], ["Ni", "1b", 0.5, 0.5, 0], ["Ni", "2g", 0, 0.5, 0.6284], ["Cu", "1c", 0.5, 0.5, 0.5], ["P", "1d", 0, 0, 0.5], ["P", "2g", 0, 0.5, 0.8675]], "relaxed_in": "r²SCAN", "starting_structure": "a calculated one from the Alexandria database"}, "ground_state": {"method": "r²SCAN", "program": "our DFT code", "energy_above_hull_meV_per_atom": 45, "magnetic_order": "none"}, "run_times": {"this_property": ["Our DFT code, r²SCAN single point with Bader charges (10 atoms, 648 k-points): 54 s on 4 vCPUs (AMD EPYC)."]}}